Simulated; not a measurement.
{"formula": "AgCuO2", "space_group": "C2/m", "property": "point defect", "of": {"defect": "C on O's site"}, "method": {"name": "r²SCAN supercell at one k-point, searched from several starting structures in PBEsol, corrected for its size, and set against HSE06's band edges", "program": "VASP 6.6.1, with our DFT code for the band edges and the permittivity, and pydefect 0.10.1 for the correction", "known_error": "Twenty-four acceptors' levels were 0.26 eV from measured ones on average, and mostly too deep; formation energies were 0.5 eV off for Schottky and Frenkel pairs, nearly all in halides, and a like calculation of neutral oxygen vacancies was 0.8 eV off; those tests had no host whose gap r²SCAN closes."}, "notes": ["Charges from +2 to −4 were calculated, in a supercell of 80 atoms whose images lie 10.2 Å apart. There, at one mean-value k-point, away from Γ, VASP relaxed 19 defect structures with PBEsol, and then, with r²SCAN, the best at each charge that the defect held. A relaxation stops, often at its first step in the second functional, once it is predicted to gain under 4 meV more in the first or 8 meV in the second, and that gain is counted. One that runs out of steps may have up to 50 meV left. The size correction (after Kumagai and Oba) uses a static permittivity of 6 to 22 by axis, from our DFT code's perturbation theory with r²SCAN. That functional gives this crystal next to no gap, so the permittivity is a rough one, from a coarse k-mesh that avoids the points of high symmetry, and with the response to a field in HSE06.", "Only the nearest neighbours are listed, so longer bonds may be left out.", "The remaining notes are on the crystal's structure and ground state.", "A real form can lie above another if it is made at high pressure or temperature. DFT can also misrank two forms, as r²SCAN puts rutile above anatase, and hcp Co above bcc.", "r²SCAN binds monovalent Cu in oxides too weakly against divalent Cu and the metal, by about 0.1 eV for each Cu atom in our test against measurement. So it makes Cu₂O unstable against CuO and Cu, though the real one is stable."], "caution": "Some of these results are doubtful; see the notes after them.", "structure": {"cell": {"a": 6.18, "b": 2.781, "c": 5.909, "beta": 108.84}, "sites": [["Ag", "2a", 0, 0, 0], ["Cu", "2d", 0, 0.5, 0.5], ["O", "4i", 0.1324, 0, 0.7047]], "relaxed_in": "r²SCAN", "starting_structure": "a measured one from the Crystallography Open Database"}, "values": {"host_band_gap_eV": 0.89, "stable_charges": [0], "transition_levels": [], "formation_energy_with_fermi_level_at_valence_band_top_eV": {"0": 7.3}, "formation_energy_with_fermi_level_in_mid_gap_eV": 7.3, "growth_for_these_energies": {"chemical_potentials_from_elements_at_0_K_eV": {"C": -3.99, "O": -0.33}, "in_equilibrium_with": ["solid CuO from the Materials Project", "solid Ag₂CO₃ from the Materials Project", "solid Ag₂Cu₂O₃ from the Materials Project"]}}, "ground_state": {"method": "r²SCAN", "program": "our DFT code", "energy_above_hull_meV_per_atom": 28, "magnetic_order": "none"}, "notes_on_the_results": {"notes": ["Aligned by the mean electrostatic potential, HSE06's valence-band top lies 0.77 eV below r²SCAN's, and its conduction-band bottom 0.18 eV above r²SCAN's, whose bands overlap by 0.06 eV with the supercell's settings. Since its bands meet or nearly do, r²SCAN's edges needn't be the same states as HSE06's, so whatever rests on them is rough. Unless it is said below, a deep level stays put while those edges move, so its depth changes by that edge's shift.", "The defect is neutral at every Fermi level, with no level in the gap.", "At a charge of 0, it has 1 O at 1.20 Å, 2 Cu at 1.93 Å and 1 Ag at 2.29 Å, where O had 2 Cu at 1.85 Å and 1 Ag at 2.15 Å, and lies 1.3 Å off the site, and one O atom has moved 1.0 Å off its site.", "By these energies the crystal can't form from O₂ at 1000 K and 1 bar (−1.10 eV for O), so the growth that needs the least of that gas is taken, whether or not it is the best.", "The remaining notes are on the crystal's structure and ground state.", "The crystal lies 28 meV per atom above another structure of this formula, in space group P6_3/mmc.", "The ground state's bands, in r²SCAN, touch or overlap only slightly, and that functional can close a real gap."]}, "run_times": {"this_property": ["Our DFT code, r²SCAN single point (4 atoms, 192 k-points): 5 s on 4 vCPUs (AMD EPYC).", "Our DFT code, r²SCAN single point (4 atoms, 4,608 k-points): 12 s on 16 vCPUs (AMD EPYC).", "Our DFT code, HSE06 single point with band energies (4 atoms, 300 k-points, bands at 6 k-points): 68 s on 16 vCPUs (AMD EPYC).", "Our DFT code, HSE06 single point (4 atoms, 300 k-points): 33 s on 16 vCPUs (AMD EPYC).", "Our DFT code, r²SCAN single point with band energies (4 atoms, 432 k-points, bands at 4 k-points): 7 s on 4 vCPUs (AMD EPYC).", "Our DFT code, r²SCAN DFPT permittivity and Born charges with their ground state, stopped by an error (4 atoms, 192 k-points): 45 s on 16 vCPUs (AMD EPYC).", "Our DFT code, HSE06 DFPT permittivity and Born charges with their ground state (4 atoms, 192 k-points): 8.1 min on 16 vCPUs (AMD EPYC).", "Our DFT code, r²SCAN DFPT Γ-point phonons with their ground state (4 atoms, 192 k-points): 5.2 min on 4 vCPUs (AMD EPYC).", "pydefect, finite-size charge corrections, 17 runs: 2 to 4 s each on 4 vCPUs (Intel Xeon), summing to 48 s.", "Its runs, timed or not, include those on the perfect crystal, and any on an element, but not those behind its hull of competing phases."]}}